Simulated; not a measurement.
{"formula": "CsSnBi", "space_group": "P6_3mc", "property": "spin–orbit splittings at the band edges", "method": {"name": "r²SCAN with spin–orbit coupling", "program": "dft", "known_error": "In our tests on 11 semiconductors with no atom heavier than tellurium, r²SCAN's split-off energies were typically 5% under the measured ones (in Carrier and Wei, arXiv:cond-mat/0403409), while its gaps are usually too narrow, and its spin splittings have had only one test against measurement (Sakano et al., arXiv:1205.3005)."}, "notes": ["The bands, and so the gap, were made self-consistent with spin–orbit coupling, with no atom moved.", "Coordinates of k are in the reciprocal axes of the conventional cell.", "The remaining notes are on the crystal's structure and ground state.", "The ground state's two gaps alone don't show whether spin–orbit coupling has inverted the bands.", "Without spin–orbit coupling, the gap in r²SCAN+rVV10 of a compound of Pb, Bi or Po can be far wider than the real one, as it is in PbTe and Bi₂Te₃."], "caution": "Some of these results are doubtful; see the notes after them.", "values": {"r²SCAN_gap_without_the_coupling_eV": 0.21, "r²SCAN_gap_with_the_coupling_eV": 0.14, "valence_top_at": "near k = (0.06, 0.01, 0)", "conduction_bottom_at": "near k = (0.02, 0.02, 0)", "valence_spin_splitting_meV": 190, "conduction_spin_splitting_meV": 37, "conduction_spin_splitting_coefficient_α_eV_Å": 0.22}, "structure": {"cell": {"a": 4.575, "c": 14.146}, "sites": [["Cs", "2b", "1/3", "2/3", 0], ["Sn", "2a", 0, 0, 0.2024], ["Bi", "2b", "1/3", "2/3", 0.3035]], "relaxed_in": "r²SCAN+rVV10", "starting_structure": "a calculated one from the Alexandria database"}, "ground_state": {"method": "r²SCAN+rVV10", "program": "dft", "energy_above_hull_meV_per_atom": 12, "magnetic_order": "none"}, "notes_on_the_results": {"notes": ["In so narrow a gap the coupling may have inverted the bands, which this calculation doesn't check.", "Without the coupling, neither edge is a threefold level that lies clear of the other bands, so no split-off energy is given.", "Spins at the valence edge: the band's two branches lie 188 meV apart. The edge lies 0.095 Å⁻¹ from Γ, where time reversal makes them meet, and 415 meV higher than the band there. That is more than the splitting, so the edge has been moved by something else, and no linear coefficient describes it. Close to Γ the band's branches part by 2αk, with α of 0.22 eV Å across [0 0 1] and next to nothing along it, which doesn't count as the edge's.", "Spins at the conduction edge: the band's two branches lie 37 meV apart. The edge lies 0.057 Å⁻¹ from Γ, where time reversal makes them meet, and 15 meV lower than the band there. Near Γ they part by 2αk, with a linear coefficient α of 0.22 eV Å across [0 0 1] and next to nothing along it. The spins circle round the point at right angles to k, in Rashba's pattern. Their component along any one axis makes up at most 50% of their squared length, with each direction of k weighted by its splitting squared. Rashba's pattern makes up 100% of the spins' squared length, with the same weights.", "The remaining notes are on the crystal's structure and ground state.", "The crystal lies 12 meV per atom above another structure of this formula, one from our own calculations in space group Imm2."]}, "run_times": {"this_property": ["r²SCAN single point, 2 runs (6 atoms): 6 s (192 k-points) and 14 s (50 k-points) on 4 vCPUs.", "r²SCAN single point with band energies, 4 runs (6 atoms, 147 k-points): from 7 s (bands at 14 k-points) to 19 s (bands at 20 k-points) on 4 vCPUs, summing to 45 s.", "r²SCAN+SOC single point with band energies (6 atoms, 72 k-points, with a search for the band edges over many further k-points): 33 s on 16 vCPUs (Intel Xeon).", "Together these used 13 vCPU-minutes."]}}